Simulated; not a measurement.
{"formula": "Pb3O4", "space_group": "P4_2/mbc", "property": "Seebeck coefficient against doping and temperature", "of": {"carriers": "electrons"}, "method": {"name": "Boltzmann equation at a constant relaxation time, on r²SCAN's bands with spin–orbit coupling", "program": "The DFT code and BoltzTraP2 26.3.1", "known_error": "In our only tests with gaps over 1 eV in r²SCAN, on three oxides and TiCoSb, whose gaps reach 2.2 eV, it fell short of all 14 measured coefficients, typically by a third. Our checks add no k-points between the lines that a note describes, so a value can occasionally be off by several times what they show, above all where many bands cross near an edge, as in a supercell."}, "notes": ["Each mass is that of one parabolic band with as many electrons and the same conductivity or Seebeck coefficient.", "The values without an axis are for grains of all orientations side by side.", "While one sign of carrier conducts, the coefficient depends on how the relaxation time changes with energy, and not on its length. The second set of values has scattering in proportion to the density of states, which in doped crystals missed measurements by more, nearly always falling short, and sometimes had the wrong sign.", "The highest power factor is sought among the dopings of 10¹⁷ to 10²¹ per cm³ that give the coefficient the carriers' own sign, and leave the Fermi level within 0.5 eV of the gap.", "Doping only moves the Fermi level in the static crystal's bands, which is crude at 10²¹ per cm³. Phonon drag and polarons are left out, and whether the crystal can be so doped or so heated isn't calculated.", "The remaining notes are on the crystal's structure and ground state.", "The gap in r²SCAN is typically 20 to 30% too narrow, by our tests."], "caution": "Some of these results are doubtful; see the notes after them.", "values": {"net_doping_per_cm3": [1e+18, 1e+19, 1e+20, 1e+21], "seebeck_coefficient_microvolt_per_K": {"300 K": [-373, -186, -57, null], "600 K": [-466, -272, -108, null], "900 K": [-523, -327, -150, null]}, "seebeck_coefficient_with_scattering_by_density_of_states_microvolt_per_K": {"300 K": [-324, -142, -28, null], "600 K": [-411, -218, -62, null], "900 K": [-463, -267, -93, null]}, "seebeck_coefficient_by_axis_microvolt_per_K": {"a": {"300 K": [-372, -185, -56, null], "600 K": [-464, -270, -106, null], "900 K": [-520, -324, -146, null]}, "c": {"300 K": [-375, -188, -60, null], "600 K": [-470, -276, -113, null], "900 K": [-530, -334, -157, null]}}, "conductivity_over_relaxation_time_1e18_per_ohm_m_s": {"300 K": [0.068, 0.67, 5.8, null], "600 K": [0.063, 0.62, 5.5, null], "900 K": [0.057, 0.57, 5.2, null]}, "conductivity_over_relaxation_time_by_axis_1e18_per_ohm_m_s": {"a": {"300 K": [0.071, 0.69, 5.9, null], "600 K": [0.065, 0.64, 5.6, null], "900 K": [0.059, 0.58, 5.2, null]}, "c": {"300 K": [0.063, 0.62, 5.6, null], "600 K": [0.059, 0.58, 5.4, null], "900 K": [0.055, 0.55, 5.1, null]}}, "undoped_seebeck_coefficient_microvolt_per_K": {"900 K": -571}, "undoped_seebeck_coefficient_with_scattering_by_density_of_states_microvolt_per_K": {"900 K": -817}, "undoped_seebeck_coefficient_by_axis_microvolt_per_K": {"a": {"900 K": -602}, "c": {"900 K": -510}}, "undoped_conductivity_over_relaxation_time_1e18_per_ohm_m_s": {"900 K": 0.00091}, "undoped_conductivity_over_relaxation_time_by_axis_1e18_per_ohm_m_s": {"a": {"900 K": 0.00091}, "c": {"900 K": 0.00091}}, "undoped_carriers_of_each_sign_per_cm3": {"900 K": 1.3e+16}, "fermi_level_above_the_conduction_band_bottom_eV": {"300 K": [-0.05, 0.03, 0.18, null], "600 K": [-0.15, -0.02, 0.16, null], "900 K": [-0.28, -0.1, 0.14, null]}, "conductivity_mass_in_electron_masses": {"300 K": [0.41, 0.42, 0.49, null], "600 K": [0.45, 0.46, 0.51, null], "900 K": [0.49, 0.5, 0.54, null]}, "seebeck_mass_in_electron_masses": {"300 K": [0.39, 0.4, 0.42, null], "600 K": [0.41, 0.41, 0.43, null], "900 K": [0.42, 0.42, 0.44, null]}, "highest_power_factor_over_relaxation_time_1e10_W_per_m_K2_s": {"300 K": 2.5, "600 K": 6.7, "900 K": 12}, "doping_at_that_power_factor_per_cm3": {"300 K": 2e+19, "600 K": 6e+19, "900 K": 1e+20}, "seebeck_coefficient_at_that_power_factor_microvolt_per_K": {"300 K": -135, "600 K": -138, "900 K": -140}, "gap_of_these_bands_eV": 1.48}, "structure": {"cell": {"a": 8.902, "c": 6.631}, "sites": [["Pb", "4d", 0, 0.5, 0.25], ["Pb", "8h", 0.1453, 0.1641, 0], ["O", "8g", 0.3289, 0.8289, 0.25], ["O", "8h", 0.0945, 0.6342, 0]], "relaxed_in": "r²SCAN", "starting_structure": "a measured one from the Crystallography Open Database"}, "ground_state": {"method": "r²SCAN", "program": "dft", "energy_above_hull_meV_per_atom": 0, "magnetic_order": "none"}, "notes_on_the_results": {"notes": ["The bands have a gap of 1.48 eV, against a gap of 1.52 eV without spin–orbit coupling.", "Within 0.3 eV of their bottom, the conduction bands have minima at Γ (one valley).", "The sums count the calculated bands' states within 1.2 eV of the band edges, with BoltzTraP2's limit on the Fermi function's argument (fd._FD_XMAX) set to 60. For the second set, our script finds the mean squared velocity at each energy in bins of 0.005 meV, on up to eight randomly shifted k-meshes.", "BoltzTraP2 interpolated the bands from 211 k-points that symmetry leaves distinct, and misses further points near the edges by about 1 meV. The crystal's lattice planes lie up to 8.9 Å apart, so each k-point near a band edge was put on a line of 12 across the zone, at right angles to those planes. As a check, the sums were repeated with lines of half as many, with other random shifts. That changes the given tables of Seebeck coefficients and conductivities by 1% or less, with a coefficient's size taken as at least 86 μV/K and at most 500.", "The undoped values hang on the gap, and the coefficient above all on the assumption that electrons and holes have the same relaxation time. At 900 K they hold only for a perfect crystal, since a real one's defects can outnumber so few carriers. At 300 and 600 K so few carriers cross the gap that they aren't given.", "A null Seebeck coefficient at one doping is where the Fermi level would lie over 0.5 eV beyond the gap, which wasn't calculated."]}, "run_times": {"this_property": ["r²SCAN+SOC single point with band energies, 4 runs (28 atoms, 16 k-points): from 37 s (bands at 15 k-points) to 8.9 min (bands at 120 k-points) on 16 vCPUs, summing to 14 min.", "BoltzTraP2, band interpolation and Boltzmann transport, 2 runs (28 atoms, 13 bands): 9 s (154 irreducible k-points) and 10 s (211 irreducible k-points) on 4 vCPUs (AMD EPYC).", "BoltzTraP2, band interpolation and search for valleys (28 atoms, 13 bands, 97 irreducible k-points): 2 s on 4 vCPUs (AMD EPYC).", "Together these used 3.7 vCPU-hours."]}}